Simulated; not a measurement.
{"formula": "GdAg2", "space_group": "I4/mmm", "property": "formation and cohesive energy", "units": {"formation energy": "eV per atom", "cohesive energy": "eV per atom"}, "notes": ["The measured volume is a single paper's, mostly at room temperature, and other papers' can differ from it by 1 or 2%.", "These energies are for 0 K, without zero-point motion, and without spin–orbit coupling unless their method names it.", "The starting structure is a measured one from the Crystallography Open Database, with 3 atoms in the primitive cell.", "Each ground state has the lowest of a few collinear magnetic orders, which needn't be the real crystal's.", "A method without structure_from relaxed the crystal itself. Its time sums all of its runs on this crystal, with any search of magnetic orders. A method with structure_from starts from that ground state, whose runs its time leaves out, and so does one with relaxed_again_from, which then relaxes the crystal by its own method. Runs on elements and free atoms, which many crystals share, are mostly left out too. Machines differ, so like runs' times can differ severalfold. K-points are counted before symmetry."], "calculated": {"learned potentials": [{"method": "MACE-MPA-0 (a learned potential that was trained on PBE), at its own relaxed structure and not DFT's", "program": "UPET 0.3.1; MACE 0.3.16; ASE 3.30", "values": {"formation energy": -0.287}, "vCPU_hours": 0.27, "longest_run": "The learned potentials MACE-MPA-0, PET-OMat and PET-OMATPES, relaxation in each (18 atoms): 26 s on 4 vCPUs (Intel Xeon)", "time_is_shared_with": ["PET-OMATPES", "PET-OMat"]}, {"method": "PET-OMat (a learned potential that was trained on PBE), at its own relaxed structure and not DFT's", "program": "UPET 0.3.1; MACE 0.3.16; ASE 3.30", "values": {"formation energy": -0.304}, "vCPU_hours": 0.27, "longest_run": "The learned potentials MACE-MPA-0, PET-OMat and PET-OMATPES, relaxation in each (18 atoms): 26 s on 4 vCPUs (Intel Xeon)", "time_is_shared_with": ["PET-OMATPES", "MACE-MPA-0"]}, {"method": "PET-OMATPES (a learned potential that was trained on r²SCAN), at its own relaxed structure and not DFT's", "program": "UPET 0.3.1; MACE 0.3.16; ASE 3.30", "values": {"formation energy": -0.256}, "vCPU_hours": 0.27, "longest_run": "The learned potentials MACE-MPA-0, PET-OMat and PET-OMATPES, relaxation in each (18 atoms): 26 s on 4 vCPUs (Intel Xeon)", "time_is_shared_with": ["PET-OMat", "MACE-MPA-0"]}], "the local density approximation": [{"method": "LDA", "program": "our DFT code", "notes": ["Its formation energy is from hcp Gd (space group P6_3/mmc, antiferromagnetic in LDA, unlike the real metal) and fcc Ag (space group Fm-3m).", "Its PAW files were made for PBE, and in tests two programs' LDA formation energies typically differed by 0.01 eV per atom, and by 0.02 in oxides."], "values": {"formation energy": -0.299}, "volume_above_measured_percent": -7.6, "magnetic_order": "antiferromagnetic", "vCPU_hours": 0.35, "longest_run": "Our DFT code, LDA single point (6 atoms, 1,944 k-points, spin-polarised): 20 s on 16 vCPUs (Intel Xeon)"}], "GGAs": [{"method": "AM05", "program": "VASP 6.6.1", "values": {"formation energy": -0.279}, "volume_above_measured_percent": -3.4, "magnetic_order": "antiferromagnetic", "notes_on_the_results": {"notes": ["Its formation energy is from hcp Gd (space group P6_3/mmc, antiferromagnetic in AM05, unlike the real metal) and fcc Ag (space group Fm-3m)."]}}, {"method": "BLYP", "program": "our DFT code", "notes": ["Its formation energy is from hcp Gd (space group P6_3/mmc, antiferromagnetic in BLYP, unlike the real metal) and fcc Ag (space group Fm-3m)."], "values": {"formation energy": -0.364}, "volume_above_measured_percent": 9.6, "magnetic_order": "antiferromagnetic", "vCPU_hours": 0.39, "longest_run": "Our DFT code, BLYP single point (6 atoms, 1,728 k-points, spin-polarised): 45 s on 16 vCPUs (Intel Xeon)"}, {"method": "PBE", "program": "VASP 6.6.1", "notes": ["Its formation energy is from hcp Gd (space group P6_3/mmc, antiferromagnetic in PBE, unlike the real metal) and fcc Ag (space group Fm-3m)."], "values": {"formation energy": -0.295}, "volume_above_measured_percent": 2.5, "magnetic_order": "antiferromagnetic"}, {"method": "PBE", "program": "our DFT code", "notes": ["Its formation energy is from hcp Gd (space group P6_3/mmc, antiferromagnetic in PBE, unlike the real metal) and fcc Ag (space group Fm-3m)."], "values": {"formation energy": -0.297}, "volume_above_measured_percent": 2.4, "magnetic_order": "antiferromagnetic", "vCPU_hours": 0.67, "longest_run": "Our DFT code, PBE single point with band energies (6 atoms, 1,600 k-points, bands at 274 k-points, spin-polarised): 79 s on 16 vCPUs (Intel Xeon)"}, {"method": "PBEsol", "program": "our DFT code", "notes": ["Its formation energy is from hcp Gd (space group P6_3/mmc, antiferromagnetic in PBEsol, unlike the real metal) and fcc Ag (space group Fm-3m)."], "values": {"formation energy": -0.29}, "volume_above_measured_percent": -3.9, "magnetic_order": "antiferromagnetic", "vCPU_hours": 0.33, "longest_run": "Our DFT code, PBEsol single point with band energies (6 atoms, 1,944 k-points, bands at 312 k-points, spin-polarised): 32 s on 16 vCPUs (AMD EPYC)"}, {"method": "PBEsol", "program": "VASP 6.6.1", "notes": ["Its formation energy is from hcp Gd (space group P6_3/mmc, antiferromagnetic in PBEsol, unlike the real metal) and fcc Ag (space group Fm-3m)."], "values": {"formation energy": -0.292}, "volume_above_measured_percent": -3.8, "magnetic_order": "antiferromagnetic"}, {"method": "revPBE", "program": "our DFT code", "values": {"formation energy": -0.289}, "volume_above_measured_percent": 5.6, "magnetic_order": "antiferromagnetic", "vCPU_hours": 0.32, "longest_run": "Our DFT code, revPBE single point with band energies (6 atoms, 1,600 k-points, bands at 266 k-points, spin-polarised): 28 s on 16 vCPUs (Intel Xeon)"}, {"method": "RPBE", "program": "our DFT code", "values": {"formation energy": -0.286}, "volume_above_measured_percent": 6.9, "magnetic_order": "antiferromagnetic", "vCPU_hours": 0.31, "longest_run": "Our DFT code, RPBE single point with band energies (6 atoms, 1,600 k-points, bands at 266 k-points, spin-polarised): 15 s on 16 vCPUs (AMD EPYC)"}], "GGAs with dispersion forces": [{"method": "BEEF-vdW", "program": "VASP 6.6.1", "values": {"formation energy": -0.283}, "volume_above_measured_percent": 6.5, "magnetic_order": "antiferromagnetic", "notes_on_the_results": {"notes": ["Its formation energy is from hcp Gd (space group P6_3/mmc, antiferromagnetic in BEEF-vdW, unlike the real metal) and fcc Ag (space group Fm-3m)."]}}, {"method": "optB86b-vdW", "program": "VASP 6.6.1", "values": {"formation energy": -0.306}, "volume_above_measured_percent": -1.3, "magnetic_order": "antiferromagnetic", "notes_on_the_results": {"notes": ["Its formation energy is from hcp Gd (space group P6_3/mmc, antiferromagnetic in optB86b-vdW, unlike the real metal) and fcc Ag (space group Fm-3m)."]}}, {"method": "optB88-vdW", "program": "VASP 6.6.1", "values": {"formation energy": -0.33}, "volume_above_measured_percent": 1.3, "magnetic_order": "antiferromagnetic", "notes_on_the_results": {"notes": ["Its formation energy is from hcp Gd (space group P6_3/mmc, antiferromagnetic in optB88-vdW, unlike the real metal) and fcc Ag (space group Fm-3m)."]}}, {"method": "PBE+D3", "program": "our DFT code", "values": {"formation energy": -0.289}, "volume_above_measured_percent": -3.0, "magnetic_order": "antiferromagnetic", "vCPU_hours": 0.51, "longest_run": "Our DFT code, PBE+D3 relaxation (6 atoms, 1,944 k-points, spin-polarised, 4 steps): 70 s on 16 vCPUs (Intel Xeon)", "notes_on_the_results": {"notes": ["Its formation energy is from hcp Gd (space group P6_3/mmc, antiferromagnetic in PBE+D3, unlike the real metal) and fcc Ag (space group Fm-3m)."]}}, {"method": "rev-vdW-DF2", "program": "VASP 6.6.1", "values": {"formation energy": -0.312}, "volume_above_measured_percent": -0.7, "magnetic_order": "antiferromagnetic", "notes_on_the_results": {"notes": ["Its formation energy is from hcp Gd (space group P6_3/mmc, antiferromagnetic in rev-vdW-DF2, unlike the real metal) and fcc Ag (space group Fm-3m)."]}}, {"method": "revPBE+D3", "program": "our DFT code", "values": {"formation energy": -0.27}, "volume_above_measured_percent": -4.8, "magnetic_order": "antiferromagnetic", "vCPU_hours": 0.3, "longest_run": "Our DFT code, revPBE+D3 single point (12 atoms, 128 k-points, spin-polarised, light settings): 21 s on 4 vCPUs (AMD EPYC)", "notes_on_the_results": {"notes": ["Its formation energy is from hcp Gd (space group P6_3/mmc, antiferromagnetic in revPBE+D3, unlike the real metal) and fcc Ag (space group Fm-3m)."]}}, {"method": "rVV10", "program": "VASP 6.6.1", "values": {"formation energy": -0.31}, "volume_above_measured_percent": 3.5, "magnetic_order": "antiferromagnetic", "notes_on_the_results": {"notes": ["Its formation energy is from hcp Gd (space group P6_3/mmc, antiferromagnetic in rVV10, unlike the real metal) and fcc Ag (space group Fm-3m)."]}}, {"method": "vdW-DF-cx", "program": "VASP 6.6.1", "values": {"formation energy": -0.301}, "volume_above_measured_percent": -3.1, "magnetic_order": "antiferromagnetic", "notes_on_the_results": {"notes": ["Its formation energy is from hcp Gd (space group P6_3/mmc, antiferromagnetic in vdW-DF-cx, unlike the real metal) and fcc Ag (space group Fm-3m)."]}}, {"method": "vdW-DF2", "program": "VASP 6.6.1", "values": {"formation energy": -0.365}, "volume_above_measured_percent": 13.8, "magnetic_order": "antiferromagnetic", "notes_on_the_results": {"notes": ["Its formation energy is from hcp Gd (space group P6_3/mmc, antiferromagnetic in vdW-DF2, unlike the real metal) and fcc Ag (space group Fm-3m)."]}}, {"method": "vdW-DF3-opt2", "program": "VASP 6.6.1", "values": {"formation energy": -0.312}, "volume_above_measured_percent": -1.2, "magnetic_order": "antiferromagnetic", "notes_on_the_results": {"notes": ["Its formation energy is from hcp Gd (space group P6_3/mmc, antiferromagnetic in vdW-DF3-opt2, unlike the real metal) and fcc Ag (space group Fm-3m)."]}}, {"method": "BEEF-vdW, with its ensemble's spread", "program": "VASP 6.6.1", "relaxed_again_from": "r²SCAN", "magnetic_order_of_its_ground_state": "antiferromagnetic", "uncertainty_of_the_calculation": {"formation energy": 0.08}, "values": {"formation energy": -0.283}}], "meta-GGAs": [{"method": "LAK", "program": "VASP 6.6.1", "values": {"formation energy": -0.129}, "volume_above_measured_percent": 8.3, "magnetic_order": "antiferromagnetic"}, {"method": "r²SCAN", "program": "our DFT code", "values": {"formation energy": -0.249, "cohesive energy": 3.5}, "volume_above_measured_percent": -0.4, "magnetic_order": "antiferromagnetic", "vCPU_hours": 0.34, "longest_run": "Our DFT code, r²SCAN relaxation (3 atoms, 3,888 k-points, spin-polarised, 4 steps): 20 s on 16 vCPUs (Intel Xeon)"}, {"method": "r²SCAN", "program": "VASP 6.6.1", "values": {"formation energy": -0.249, "cohesive energy": 3.5}, "volume_above_measured_percent": -0.4, "magnetic_order": "antiferromagnetic"}, {"method": "r²SCAN", "program": "ABINIT 10.8.3", "values": {"formation energy": -0.244}, "volume_above_measured_percent": 0.0, "magnetic_order": "antiferromagnetic"}, {"method": "r²SCAN+D3", "program": "our DFT code", "values": {"formation energy": -0.25}, "volume_above_measured_percent": -2.8, "magnetic_order": "antiferromagnetic", "vCPU_hours": 0.48, "longest_run": "Our DFT code, r²SCAN+D3 single point (12 atoms, 128 k-points, spin-polarised, light settings): 37 s on 4 vCPUs (AMD EPYC)"}, {"method": "r²SCAN+D4", "program": "our DFT code", "values": {"formation energy": -0.242}, "volume_above_measured_percent": -1.7, "magnetic_order": "antiferromagnetic", "vCPU_hours": 0.37, "longest_run": "Our DFT code, r²SCAN+D4 single point (6 atoms, 1,944 k-points, spin-polarised): 19 s on 16 vCPUs (Intel Xeon)"}, {"method": "r²SCAN+rVV10", "program": "our DFT code", "values": {"formation energy": -0.248, "cohesive energy": 3.79}, "volume_above_measured_percent": -2.3, "magnetic_order": "antiferromagnetic", "vCPU_hours": 0.5, "longest_run": "Our DFT code, r²SCAN+rVV10 single point with band energies (6 atoms, 1,944 k-points, bands at 268 k-points, spin-polarised): 34 s on 16 vCPUs (Intel Xeon)"}], "hybrid functionals": [{"method": "B3LYP", "program": "our DFT code", "values": {"formation energy": -0.337}, "volume_above_measured_percent": 6.7, "magnetic_order": "antiferromagnetic, undecided", "vCPU_hours": 259, "longest_run": "Our DFT code, B3LYP relaxation (3 atoms, 512 k-points, spin-polarised, 8 steps): 11 h on 16 vCPUs (AMD EPYC)"}, {"method": "HSE06", "program": "our DFT code", "values": {"formation energy": -0.264}, "volume_above_measured_percent": 1.9, "magnetic_order": "antiferromagnetic, undecided", "vCPU_hours": 173, "longest_run": "Our DFT code, HSE06 relaxation (3 atoms, 512 k-points, spin-polarised, 5 steps): 7.2 h on 16 vCPUs (Intel Xeon)"}, {"method": "HSE06+D3", "program": "our DFT code", "values": {"formation energy": -0.28}, "volume_above_measured_percent": -5.3, "magnetic_order": "antiferromagnetic, undecided", "vCPU_hours": 144, "longest_run": "Our DFT code, HSE06+D3 relaxation (3 atoms, 512 k-points, spin-polarised, 5 steps): 5.6 h on 16 vCPUs (AMD EPYC)"}, {"method": "HSEsol", "program": "our DFT code", "values": {"formation energy": -0.277}, "volume_above_measured_percent": -2.4, "magnetic_order": "antiferromagnetic, undecided", "vCPU_hours": 115, "longest_run": "Our DFT code, HSEsol relaxation (3 atoms, 512 k-points, spin-polarised, 4 steps): 3.8 h on 16 vCPUs (AMD EPYC)"}, {"method": "PBE0", "program": "our DFT code", "values": {"formation energy": -0.269}, "volume_above_measured_percent": 1.7, "magnetic_order": "antiferromagnetic, undecided", "vCPU_hours": 131, "longest_run": "Our DFT code, PBE0 relaxation (3 atoms, 512 k-points, spin-polarised, 4 steps): 3.1 h on 16 vCPUs (Intel Xeon)"}, {"method": "r²SCAN0", "program": "our DFT code", "notes": ["Its formation energy is from hcp Gd (space group P6_3/mmc, antiferromagnetic in the lowest state that our search found in r²SCAN0, unlike the real metal) and fcc Ag (space group Fm-3m)."], "values": {"formation energy": -0.236}, "volume_above_measured_percent": 0.3, "magnetic_order": "antiferromagnetic, undecided", "vCPU_hours": 159, "longest_run": "Our DFT code, r²SCAN0 relaxation (3 atoms, 512 k-points, spin-polarised, 4 steps): 4.9 h on 16 vCPUs (AMD EPYC)"}, {"method": "r²SCANh", "program": "our DFT code", "values": {"formation energy": -0.244}, "volume_above_measured_percent": -0.1, "magnetic_order": "antiferromagnetic, undecided", "vCPU_hours": 105, "longest_run": "Our DFT code, r²SCANh relaxation (3 atoms, 512 k-points, spin-polarised, 4 steps): 2.9 h on 16 vCPUs (AMD EPYC)"}], "the RPA": [{"method": "RPA", "program": "VASP 6.6.1", "structure_from": "r²SCAN", "magnetic_order_of_its_ground_state": "antiferromagnetic", "uncertainty_of_the_calculation": {"formation energy": 0.05}, "notes": ["In our two tests on magnetic alloys the RPA was no surer than r²SCAN.", "The RPA's orbitals, r²SCAN's and not PBEsol's, were chosen here partly because they matched measured energies and volumes slightly better, in tests that may have included this crystal."], "values": {"formation energy": -0.28}}]}, "without_a_value": [{"methods": ["SCAN in VASP"], "why": "Our set-up doesn't run it."}, {"methods": ["revTPSS in VASP"], "why": "Our set-up doesn't run it."}, {"methods": ["MS2 in VASP"], "why": "Our set-up doesn't run it."}, {"methods": ["r²SCAN-L in VASP"], "why": "Our set-up doesn't run it."}, {"methods": ["OFR2 in VASP"], "why": "Our set-up doesn't run it."}, {"methods": ["AFQMC on cohesion, on r²SCAN in our DFT code"], "why": "Our set-up doesn't run it: AFQMC isn't set up for Gd, for want of an atomic dataset with which its Hartree–Fock and RPA parts are known to be sound."}, {"methods": ["diffusion Monte Carlo on cohesion, on r²SCAN in our DFT code"], "why": "Our set-up doesn't run it: This tool has no energy for a free atom of Gd."}]}